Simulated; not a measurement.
{"formula": "NH4LuP2O7", "space_group": "P2_1/c", "property": "effective masses", "method": {"name": "r²SCAN without spin–orbit coupling or phonons, as the bare bands' conductivity masses, averaged over each edge's carriers at 300 K", "program": "The DFT code and BoltzTraP2 26.3.1", "known_error": "We have no test on bands as narrow as its holes', whose masses depend strongly on the functional, and whose real carriers often hop as small polarons, while in our tests the electrons' masses of 12 semiconductors were 8% off HSE06's."}, "notes": ["A carrier's mass is the harmonic mean over directions.", "The distance to the next band is the least at one k-point, among the states within 0.1 eV of the edge.", "A density-of-states mass gives the effective density of states at 300 K, and can lie under the conductivity mass where a band isn't parabolic.", "r²SCAN puts lutetium's filled 4f level too high, so it may form the valence top here or mix into it, where a real crystal's doesn't.", "Coordinates of k are in the reciprocal axes of the conventional cell.", "The remaining notes are on the crystal's structure and ground state.", "The gap in r²SCAN is typically 20 to 30% too narrow, by our tests."], "structure": {"cell": {"a": 7.721, "b": 10.921, "c": 8.644, "beta": 107.47}, "sites": [["N", "4e", 0.1755, 0.1782, 0.0741], ["H", "4e", 0.0992, 0.2089, 0.1458], ["H", "4e", 0.1159, 0.2107, 0.9586], ["H", "4e", 0.1671, 0.0849, 0.0701], ["H", "4e", 0.3092, 0.205, 0.1236], ["Lu", "4e", 0.2384, 0.5987, 0.2581], ["P", "4e", 0.1214, 0.6028, 0.8212], ["P", "4e", 0.4295, 0.6338, 0.6968], ["O", "4e", -0.0039, 0.5059, 0.7209], ["O", "4e", 0.0683, 0.7304, 0.7476], ["O", "4e", 0.1349, 0.5997, -0.0021], ["O", "4e", 0.3153, 0.6135, 0.5229], ["O", "4e", 0.3204, 0.5705, 0.809], ["O", "4e", 0.3903, 0.0679, 0.7602], ["O", "4e", 0.4535, 0.7319, 0.2475]], "relaxed_in": "r²SCAN", "starting_structure": "a calculated one from the Materials Project"}, "values": {"electron_mass_mₑ": 0.55, "electron_masses_by_direction_mₑ": {"at 15° from [10−1]": 0.52, "along b": 0.54, "at 8° from [101]": 0.58}, "electron_density_of_states_mass_mₑ": 0.54, "effective_density_of_conduction_states_at_300_K_per_cm3": 1e+19, "conduction_bottom_at": "Γ", "distance_to_the_next_conduction_band_eV": 1.11, "hole_mass_mₑ": 18, "hole_masses_by_direction_mₑ": {"along b": 14, "at 3° from [101]": 15, "at 10° from [10−1]": 35}, "hole_density_of_states_mass_mₑ": 14, "effective_density_of_valence_states_at_300_K_per_cm3": 1.4e+21, "valence_top_at": "zone-boundary point k = (0.5, 0, 0)", "distance_to_the_next_valence_band_eV": 0.0}, "ground_state": {"method": "r²SCAN", "program": "dft", "energy_above_hull_meV_per_atom": 0, "magnetic_order": "none"}, "run_times": {"this_property": ["r²SCAN single point with band energies, 6 runs (60 atoms, 16 k-points): from 12 s (bands at 1 k-point) to 2.2 min (bands at 320 k-points) on 16 vCPUs (AMD EPYC), summing to 7.0 min.", "BoltzTraP2, band interpolation and Boltzmann transport (60 atoms, 13 bands, 288 irreducible k-points): 5 s on 4 vCPUs (AMD EPYC).", "Together these used 1.9 vCPU-hours."]}}